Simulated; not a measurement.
{"formula": "FePa(PO4)2", "space_group": "P-1", "property": "band gap and magnetic moments under pressure", "method": {"name": "r²SCAN+U (U = 2.5 eV on Fe), from cells of slightly less and more volume with the shape and atoms relaxed, at 0 K", "program": "dft", "known_error": "In our tests of r²SCAN on nine mostly stiff crystals without moments, the gap's dE/d ln V was on average 1.0 eV from the measured one and its dE/dP 7 meV per GPa, though a soft crystal's error per GPa can be many times that, and those tests say nothing of a magnet's slopes."}, "notes": ["The slopes leave out spin–orbit coupling, which can change them.", "The remaining notes are on the crystal's structure and ground state.", "Few compounds of Pa have been made, so a missing competing phase is likelier than usual.", "A partly filled 5f shell has several states in r²SCAN, and a calculation can end in one that is up to 0.1 eV per atom above the lowest, with another gap and another ranking of the magnetic orders. An order of the 5f electrons can distort a crystal far more here than it really does: in our tests it strained a cubic one by 3.5%.", "r²SCAN puts the filled 5f levels of protactinium too high and the empty ones too low, so the real gap may be much wider than r²SCAN's, as it was by 1.5 to 2 eV in our tests of three dioxides.", "r²SCAN+U can choose the wrong magnetic order, or give one to a crystal that really has none."], "caution": "Some of these results are doubtful; see the notes after them.", "values": {"gap_slope_with_pressure_meV_per_GPa": null, "gap_slope_with_log_volume_eV": null, "least_direct_gap_slope_with_log_volume_eV": null, "log_moment_slope_with_log_volume": null, "hydrostatic_bulk_modulus_GPa": null}, "structure": {"cell": {"a": 5.122, "b": 5.126, "c": 6.69, "alpha": 89.03, "beta": 89.16, "gamma": 60.39}, "sites": [["Fe", "1a", 0, 0, 0], ["Pa", "1b", 0, 0, 0.5], ["P", "2i", 0.3343, 0.3354, 0.2893], ["O", "2i", 0.1581, 0.1847, 0.2186], ["O", "2i", 0.1854, 0.6642, 0.2192], ["O", "2i", 0.3322, 0.3304, 0.518], ["O", "2i", 0.3378, 0.8366, 0.7818]], "relaxed_in": "r²SCAN+U (U = 2.5 eV on Fe)", "starting_structure": "a calculated one from the Alexandria database"}, "ground_state": {"method": "r²SCAN+U", "program": "dft", "energy_above_hull_meV_per_atom": 72, "band_gap_eV": 0.9, "band_gap_with_spin_orbit_eV": 0.83, "magnetic_order": "antiferromagnetic", "kind_of_order_is_decided_in_this_method": false}, "notes_on_the_results": {"notes": ["Under pressure the cell has a strain that costs next to nothing, so no slope is given.", "Its elastic constants didn't settle whether the structure is mechanically stable, and these results are for it with its symmetry kept.", "The remaining notes are on the crystal's structure and ground state.", "The crystal's relaxation began in space group P-3m1 with 12 atoms in the primitive cell, and didn't keep that symmetry.", "The lowest calculated mixture of competing phases rests on the fitted energy of Fe, with which that metal's compounds are usually off by 0.1 eV for each of its atoms, and seldom by over 0.3. Alloys and other metal-rich compounds of Fe are left out in r²SCAN+U, and one of them might lower the mixture.", "The ground state's moments on protactinium are the spins alone, without the orbital moments that spin–orbit coupling brings. The real moments on protactinium, and their order, may be quite different, or they may vanish.", "The magnetic order is undecided, since the lowest states are too close to rank with confidence."]}, "run_times": {"this_property": ["r²SCAN+U relaxation in a fixed cell, 7 runs (24 atoms, 120 k-points, spin-polarised): from 4.7 min (4 steps) to 23 min (8 steps) on 16 vCPUs (Intel Xeon), summing to 88 min."]}}